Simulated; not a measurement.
{"material": "amorphous Sn₄₉In₃₅Ge₁₆ oxide", "nominal_atomic_percent": {"Ge": 5.66, "In": 12.39, "O": 64.6, "Sn": 17.35}, "how_its_cells_were_made": "The learned potential PET-MAD-S 1.6 cooled 6 melts of about 98 atoms (starting temperature 3500 to 4000 K) at 77 to 89 K/ps, with its pressure corrected to DFT's, to 45% of their starting temperature, and then to 300 K in a few ps. VASP, in r²SCAN+rVV10 without spin, then relaxed each glass's atoms and volume at 0 K. Springs kept the hot anions from pairing. So fast a quench leaves more disorder than a real glass has, and the composition may really crystallise or unmix.", "cell": "Number 1 of 6. One cell's values scatter about the glass's.", "atoms_in_the_cell": {"Ge": 6, "In": 12, "O": 64, "Sn": 17}, "structure": {"method": "A learned potential's quench, last relaxed in r²SCAN+rVV10 by our DFT code.", "cubic_cell_side_angstrom": 10.773, "positions_angstrom": {"Ge": [[2.62, 6.11, 9.66], [0.15, 2.67, 6.17], [2.41, 9.32, 10.03], [6.48, 7.34, 0.87], [2.61, 8.05, 6.17], [7.29, 5.21, 6.83]], "In": [[10.02, 9.3, 8.9], [1.54, 3.9, 1.4], [8.41, 0.97, 0.34], [4.27, 2.04, 9.88], [8.55, 4.12, 1.43], [1.24, 1.52, 9.64], [7.82, 1.97, 5.39], [10.33, 9.96, 5.4], [2.4, 0.32, 6.77], [5.45, 10.02, 10.76], [10.71, 5.72, 7.38], [3.25, 3.81, 7.31]], "O": [[10.21, 5.51, 4.2], [6.27, 1.05, 3.77], [8.33, 10.29, 9.54], [2.1, 2.09, 2.89], [2.0, 5.14, 8.34], [7.96, 3.22, 10.37], [10.12, 7.29, 8.66], [6.5, 8.19, 10.08], [5.05, 8.36, 1.36], [2.25, 4.83, 3.17], [6.96, 3.93, 5.55], [6.4, 6.46, 5.64], [8.52, 1.56, 7.42], [3.78, 9.63, 6.11], [0.17, 7.68, 2.93], [2.82, 7.65, 4.36], [6.86, 10.69, 1.36], [6.31, 6.0, 8.21], [3.75, 10.14, 3.31], [6.04, 9.13, 4.27], [0.56, 0.92, 6.05], [9.34, 10.62, 2.06], [4.83, 3.64, 8.63], [4.93, 3.46, 3.23], [0.43, 2.59, 8.0], [4.31, 6.25, 9.93], [5.95, 0.74, 9.4], [5.08, 6.4, 3.0], [7.7, 7.99, 2.04], [1.31, 6.63, 6.03], [6.4, 8.88, 7.42], [2.22, 9.11, 1.13], [8.67, 6.35, 6.68], [10.14, 4.84, 9.39], [2.44, 2.86, 10.71], [6.9, 5.7, 0.44], [1.28, 9.19, 6.47], [10.0, 1.68, 10.06], [4.13, 4.53, 5.46], [9.61, 5.88, 1.33], [7.59, 4.02, 8.1], [3.69, 7.18, 7.23], [2.97, 1.76, 8.13], [0.83, 0.57, 1.25], [7.61, 5.19, 3.12], [1.13, 10.19, 9.05], [0.64, 10.4, 3.62], [1.55, 5.73, 0.32], [4.07, 9.13, 9.35], [7.91, 2.27, 2.12], [5.47, 3.28, 0.42], [9.91, 2.43, 4.59], [8.71, 8.29, 4.4], [8.95, 9.43, 6.97], [10.27, 8.5, 0.22], [6.24, 0.73, 6.36], [9.77, 3.97, 6.66], [3.59, 1.53, 5.29], [2.99, 0.25, 10.48], [1.68, 3.51, 5.73], [1.83, 7.69, 9.52], [4.56, 1.01, 1.29], [10.45, 3.14, 1.85], [8.57, 0.11, 4.61]], "Sn": [[0.25, 9.37, 1.83], [9.01, 6.68, 3.14], [2.76, 0.38, 1.83], [4.45, 8.22, 3.27], [7.23, 0.06, 7.95], [5.16, 7.61, 8.53], [7.62, 9.96, 3.11], [5.83, 5.05, 4.23], [9.32, 3.08, 8.7], [6.31, 4.44, 9.71], [3.12, 3.24, 4.27], [1.23, 6.29, 4.06], [10.63, 1.46, 2.96], [10.5, 6.53, 10.45], [4.95, 0.08, 4.97], [5.93, 2.17, 2.08], [7.68, 8.03, 6.12]]}}, "density": {"method": "The volume that VASP's r²SCAN+rVV10 gave after the learned potential's quench.", "known_error": "It was 4% from the measured density (root mean square) in 45 oxide glasses and dense films.", "g_per_cm3": 6.45}, "thermal_conductivity": {"method": "Calculated by the harmonic theory of Allen and Feldman, in r²SCAN+rVV10 without spin, by our plane-wave PAW DFT code. That relaxed the cell's atoms again at its volume, to 0.003 eV/Å, and found its force constants by perturbation theory, at 500 eV and Γ. They were interpolated to 4×4×4 wavevectors, with the long-ranged forces of the Born charges. A mode's diffusivity sums its couplings to the others by the heat flux, and we gave that sum's delta function a Gaussian's standard deviation of 1.1 meV, which is four spacings of the lower half of the modes. The modes have Bose–Einstein statistics, and the structure is frozen at every temperature. Anharmonicity, the long free paths of sound waves, any electrons' heat and a film's interfaces are left out.", "known_error": "It usually reads low, and it failed its check on films. For about 55 bulk oxide glasses at room temperature, it gave a median 0.8 of the measured value, and 0.65 to 1.1 for eight in ten. About a quarter of those were measured as diffusivities, which we multiplied by our own heat capacities. For 19 oxide and nitride films the median was 0.8 too, but that range was 0.5 to 1.6, and it predicted the changes between one laboratory's films no better than assuming none. In–Zn and In–Ga–Zn oxides read 0.45 to 0.75, and no oxide of Hf or Zr could be checked. Other temperatures are nearly unchecked, and the cold values can be much lower still, as Si₃N₄'s was at 100 K.", "at_300_k_w_per_m_k": 0.809, "along_x_y_and_z_at_300_k_w_per_m_k": [0.781, 0.819, 0.827], "by_temperature_w_per_m_k": {"100 K": 0.444, "150 K": 0.59, "200 K": 0.69, "250 K": 0.76, "300 K": 0.809, "400 K": 0.87, "500 K": 0.903, "600 K": 0.923}}, "dielectric_response": {"method": "Perturbation theory in r²SCAN+rVV10 by our DFT code, on a shifted 2×2×2 mesh, with the ions' part from the harmonic modes at Γ. One soft mode can dominate that part in a cell.", "known_error": "These weren't themselves checked against measurements. In 356 oxide cells both constants were a median 2% above those of a method in VASP, whose static constant erred by about 25% against measured oxides. That one was 1.6 to 1.8 times too high for five of nine films with much La or Zr, and only 0.4 to 0.6 of the four highest measured constants, those of Nb₂O₅, SrTa₂O₆, LaLuO₃ and a bismuth borate.", "electronic_dielectric_constant": 4.21, "static_dielectric_constant": 13.9, "mean_born_charges_e": {"Ge": 3.67, "In": 3.38, "O": -2.07, "Sn": 4.11}}, "run_times": ["r²SCAN+rVV10 relaxation, perturbation theory with a field and Allen–Feldman sums in our DFT code (99 atoms): 620 s on 16 vCPUs (AMD EPYC)."]}